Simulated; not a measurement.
{"formula": "CaHfSiO5", "space_group": "C2/c", "property": "surface energy and band edges", "of": {"face": "(1 1 -1)", "terminations": ["Ca, with O at 0.75 Å beneath it as cut", "O, with Hf at 0.80 Å beneath it as cut"]}, "method": {"name": "r²SCAN on a slab", "program": "dft"}, "notes": ["The cut isn't flat, but goes round some atoms.", "The cut breaks 12.1 Ca–O (2.20 to 2.81 Å) and 7.3 Hf–O (2.00 to 2.13 Å) bonds per nm², for the two new faces together.", "The slab's two sides differ, so its energy and stress are their means, and any pair of numbers is in the order of the terminations.", "The slab is bare and stoichiometric. A learned potential (PET-OMat) chose its cut and starting positions, from which r²SCAN relaxed it, with its middle held.", "The values leave out spin–orbit coupling.", "The remaining notes are on the crystal's structure and ground state.", "The gap in r²SCAN is typically 20 to 30% too narrow, by our tests."], "caution": "Some of these results are doubtful; see the notes after them.", "structure": {"cell": {"a": 6.738, "b": 8.904, "c": 7.367, "beta": 113.47}, "sites": [["Ca", "4e", 0, 0.3342, 0.25], ["Hf", "4a", 0, 0, 0], ["Si", "4e", 0, 0.6795, 0.25], ["O", "4e", 0, 0.0867, 0.25], ["O", "8f", 0.1064, 0.2141, 0.6302], ["O", "8f", 0.1753, 0.4345, 0.907]], "relaxed_in": "r²SCAN", "starting_structure": "a calculated one from the Alexandria database", "slab": {"atoms": 80, "thickness_A": 24.5, "surface_cell": {"a": 5.58, "b": 7.75, "gamma": 72.8}}}, "values": {"mean_surface_energy_J_per_m2": null, "ionisation_energy_eV": null, "electron_affinity_eV": null}, "ground_state": {"method": "r²SCAN", "program": "dft", "energy_above_hull_meV_per_atom": 7, "magnetic_order": "none"}, "notes_on_the_results": {"notes": ["More than 3.5 Å below the face, neighbouring atoms move 0.6 Å against each other as the slab relaxes, so it may no longer be a piece of this crystal. So its figures are unreliable, and none is given as a value."], "on_the_method": {"known_error": "None applies, since it gives no value."}}, "run_times": {"this_property": ["The learned potential PET-OMat, first guess at the structure, which DFT may not use (16 atoms): 9 s on 4 vCPUs (AMD EPYC).", "The learned potential PET-OMat, screening and relaxations of candidate slabs, 3 runs (at most 128 atoms): from 2.9 min (1 face) to 20 min (15 faces) on 16 vCPUs, summing to 28 min.", "r²SCAN relaxation in a fixed cell, 8 runs (cell with vacuum): from 17 s (48 atoms, 9 k-points, 7 steps) to 65 s (80 atoms, 9 k-points, 8 steps) on 16 vCPUs (AMD EPYC), summing to 4.8 min.", "r²SCAN single point, 11 runs (cell with vacuum): from 9 s (48 atoms, 6 k-points) to 40 s (80 atoms, 12 k-points) on 16 vCPUs (AMD EPYC), summing to 4.3 min.", "r²SCAN single point, 3 runs (16 atoms): from 13 s (72 k-points) to 15 s (60 k-points) on 4 vCPUs, summing to 42 s.", "r²SCAN single point with band energies, 4 runs (cell with vacuum): from 58 s (64 atoms, 12 k-points, bands at 29 k-points) to 2.2 min (80 atoms, 12 k-points, bands at 29 k-points) on 16 vCPUs (AMD EPYC), summing to 5.3 min.", "r²SCAN single point with band energies, 2 runs (16 atoms, bands at 1 k-point): 7 s (30 k-points) and 8 s (45 k-points) on 4 vCPUs (AMD EPYC).", "HSE06 single point with band energies (16 atoms, 30 k-points, bands at 4 k-points): 15 s on 16 vCPUs (AMD EPYC).", "HSE06 single point, 2 runs (cell with vacuum): 55 s (48 atoms, 6 k-points) and 71 s (64 atoms, 4 k-points) on 16 vCPUs (AMD EPYC).", "Together these used 12 vCPU-hours.", "These runs were for 4 cuts of its faces together."]}}